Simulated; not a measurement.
{"formula": "YMgNi10", "space_group": "Pmmm", "property": "Bader charges", "method": {"name": "r²SCAN, with Bader's analysis of the density", "program": "our DFT code", "known_error": "In our tests on over 100 crystals, our DFT code's and VASP's mean charges of an element differed by 0.01 e in the median, and by about 0.3 e at most, in perchlorates, where our DFT code's match a calculation with all the electrons."}, "notes": ["Sites are numbered by element in the order of the structure's list, and are given only where an element's atoms differ by 0.05 e or more.", "A Bader charge is not an oxidation state: in a salt it's usually smaller, and in an alloy it also counts how the atoms share the space.", "Our own script averages the atoms' charges, and gives any maximum of the density on a bond between two like atoms of a non-metal or metalloid to those atoms.", "Electrons between the atoms, as in an electride, count as an atom's unless the density has a maximum there.", "The remaining notes are on the crystal's structure and ground state.", "r²SCAN can give a metal moments that are too large, or that the real one lacks, and can choose the wrong order."], "values": {"mean_charges_e": {"Y": 1.74, "Mg": 1.63, "Ni": -0.34}, "charges_of_unlike_sites_e": {"Ni1": -0.28, "Ni2": -0.33, "Ni3": -0.39, "Ni4": -0.39, "Ni5": -0.3}, "mean_basin_volumes_Å3": {"Y": 13.9, "Mg": 6.0, "Ni": 13.4}}, "structure": {"cell": {"a": 3.926, "b": 4.759, "c": 8.252}, "sites": [["Y", "1a", 0, 0, 0], ["Mg", "1g", 0, 0.5, 0.5], ["Ni", "1d", 0.5, 0, 0.5], ["Ni", "1f", 0.5, 0.5, 0], ["Ni", "2q", 0, 0, 0.3412], ["Ni", "2r", 0, 0.5, 0.1774], ["Ni", "4v", 0.5, 0.2509, 0.253]], "relaxed_in": "r²SCAN", "starting_structure": "a calculated one from the Alexandria database"}, "ground_state": {"method": "r²SCAN", "program": "our DFT code", "energy_above_hull_meV_per_atom": 55, "magnetic_order": "ferromagnetic"}, "run_times": {"this_property": ["Our DFT code, r²SCAN single point with Bader charges (12 atoms, 576 k-points, spin-polarised): 80 s on 16 vCPUs (Intel Xeon)."]}}